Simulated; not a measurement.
{"molecule": "Ru(PF3)4", "what": "The cross section and rate for the ionisation of tetrakis(trifluorophosphine)ruthenium by electrons, with its polarisability, in the gas", "formula": "F12P4Ru", "ligands": {"PF3": "trifluorophosphine"}, "about": "Each species is calculated as one molecule in vacuum, in its lowest form found. Molecules are chosen to fill series, and some have never been made.", "series": ["The ions of M(PF3)4, in the gas", "The ions of RuHₙ(PF3)4, in the gas", "The ions of Ru(CO)₄₋ₙ(PF3)ₙ, in the gas", "The ions of Ru(PF3)ₙ, in the gas"], "method": {"structure": "The lowest form found of the neutral, a singlet, from starts that the learned potential OrbMol-v2 proposed. It was relaxed in ωB97X-D3(BJ), in PySCF.", "cross_section": "The binary-encounter-Bethe (BEB) model of Kim and Rudd (Phys. Rev. A 50, 3954), a formula with no fitted constant, on the binding and kinetic energies of Hartree–Fock orbitals from PySCF 2.15.1. Those are in def2-TZVP. The level with the largest share (98%) of the orbital that ωB97X-D3(BJ)'s ion lacks is moved to ωB97M-V's vertical ionisation energy, as is any that lies above that, and the others keep Hartree–Fock's energies, which are often too deep. The rates depend strongly on those levels, so they're rougher than the peak. It's the total over all the ions that a collision gives, but leaves out excitation followed by autoionisation. Orbitals of like energies are listed together. Atoms beyond Ne have that basis uncontracted, and SBKJC core potentials, after Huo and Kim (Chem. Phys. Lett. 319, 576). Ionisation from those cores is left out.", "on_G₀W₀'s_levels": "The same sum, on ωB97X-D3(BJ)'s orbitals in that basis, with their binding energies from PySCF's G₀W₀ (density-fitted, by analytic continuation), and with no level moved. Each estimates a band of the photoelectron spectrum, without spin–orbit coupling, though beyond about 20 eV a real band often breaks up into satellites. Levels that DFT puts deeper than 40 eV only keep DFT's energies, and are marked so. A level's make-up is Löwdin's, in the free atoms' orbitals.", "dipole_and_polarisability": "ωB97M-V without its VV10 term, in PySCF, with all electrons in x2c-TZVPPall and diffuse functions. The polarisability is the electronic part alone, from the dipole in small static fields."}, "checks_against_measurements": ["On 1 measured peak cross section of a transition metal's compound, BEB on Hartree–Fock's levels is off by 0.30 Å² (2.0%), but that is too few to judge. BEB on G₀W₀'s levels is off by 9.7%.", "The rates, and the cross sections away from the peak, aren't checked.", "On 23 measured first photoelectron bands of transition metals' compounds (mostly closed shells), G₀W₀ is off by a mean of 0.25 eV (2.6%) and at most 0.7 eV, which passes the limit of 5% that was set beforehand. Their deeper levels aren't checked.", "On 16 measured polarisabilities (of hydrides, halides, three metallocenes and OsO4), ωB97M-V is off by a mean of 0.31 Å³ (3.6%), which passes the limit of 6% that was set beforehand, as do its trends. It had no case like this one, so this counts as unchecked."], "vertical_ionisation_energy_eV": {"ωB97M-V": 8.51, "PBE0-D3(BJ)": 8.46, "r²SCAN-D4": 8.36, "B2GP-PLYP-D3(BJ)": 8.83}, "Hartree–Fock_orbitals_[binding_eV,kinetic_eV,electrons]": [[9.4, 49.7, 2, "moved to the ionisation energy"], [10.6, 55.4, 2], [11.9, 59.4, 2], [12.5, 55.7, 2], [14.0, 47.1, 2], [15.0, 53.3, 2], [15.4, 49.8, 2], [16.7, 51.8, 2], [18.5, 90.0, 10], [18.9, 90.3, 6], [19.4, 88.1, 8], [20.0, 81.7, 8], [20.6, 81.7, 8], [21.3, 69.7, 4], [21.8, 73.5, 10], [22.2, 63.6, 2], [22.5, 74.7, 8], [25.4, 63.0, 4], [26.0, 62.6, 4], [45.1, 104.7, 16], [46.6, 92.6, 8], [60.6, 59.3, 6], [87.9, 37.0, 2], [717.3, 1013.4, 24]], "BEB_cross_section_Å²": {"10 eV": 0.218, "12 eV": 0.635, "15 eV": 1.62, "20 eV": 3.79, "30 eV": 10.6, "50 eV": 18.7, "70 eV": 22.2, "100 eV": 23.8, "200 eV": 21.8, "500 eV": 14.3, "1000 eV": 9.13}, "its_peak": {"eV": 112, "Å²": 23.9}, "BEB_rate_coefficient_for_Maxwellian_electrons_m³_per_s": {"kT = 2 eV": {"value": 3.5e-16, "with_the_methods'_highest_and_lowest_ionisation_energies": [3e-16, 3.8e-16]}, "kT = 3 eV": {"value": 2.5e-15, "with_the_methods'_highest_and_lowest_ionisation_energies": [2.3e-15, 2.6e-15]}, "kT = 5 eV": {"value": 1.7e-14, "with_the_methods'_highest_and_lowest_ionisation_energies": [1.6e-14, 1.7e-14]}, "kT = 10 eV": {"value": 1.1e-13, "with_the_methods'_highest_and_lowest_ionisation_energies": [1.1e-13, 1.1e-13]}}, "on_G₀W₀'s_levels": {"G₀W₀_levels_[binding_eV,kinetic_eV,electrons,make-up]": [[8.4, 52.7, 2, "50% Ru 4d, 21% P 3p"], [9.2, 57.5, 2, "74% Ru 4d"], [10.0, 60.5, 2, "84% Ru 4d"], [10.9, 58.5, 2, "79% Ru 4d"], [12.6, 55.0, 2, "37% F 2p, 30% P 3s"], [13.1, 60.5, 2, "35% F 2p, 31% Ru 4d"], [13.9, 60.1, 2, "41% F 2p, 29% Ru 4d"], [14.8, 61.9, 2, "49% F 2p, 22% Ru 4d"], [15.7, 92.9, 4, "100% F 2p"], [16.2, 91.1, 12, "98% F 2p"], [16.8, 88.1, 8, "97% F 2p"], [17.3, 81.7, 8, "98% F 2p"], [17.9, 81.8, 8, "98% F 2p"], [18.5, 64.7, 4, "74% F 2p"], [19.2, 73.1, 10, "81% F 2p"], [19.5, 58.3, 2, "67% F 2p, 22% P 3p"], [20.0, 75.0, 8, "81% F 2p"], [22.4, 63.0, 4, "57% F 2p, 24% P 3s"], [23.0, 62.2, 4, "55% F 2p, 25% P 3s"], [38.5, 105.3, 16, "88% F 2s"], [40.0, 90.0, 8, "75% F 2s"], [53.6, 59.7, 6, "98% Ru 4p", "DFT's"], [77.0, 37.3, 2, "95% Ru 4s", "DFT's"], [675.3, 1012.8, 24, "100% F 1s", "DFT's"]], "BEB_cross_section_Å²": {"10 eV": 0.317, "12 eV": 1.09, "15 eV": 2.5, "20 eV": 6.27, "30 eV": 15.0, "50 eV": 24.2, "70 eV": 27.8, "100 eV": 29.3, "200 eV": 26.1, "500 eV": 17.0, "1000 eV": 10.7}, "its_peak": {"eV": 104, "Å²": 29.3}, "BEB_rate_coefficient_for_Maxwellian_electrons_m³_per_s": {"kT = 2 eV": 5.5e-16, "kT = 3 eV": 4e-15, "kT = 5 eV": 2.6e-14, "kT = 10 eV": 1.5e-13}, "agreement": "Its first level, at 8.42 eV, is 1% below ωB97M-V's vertical ionisation energy without its spin–orbit shift. Its peak is 23% above that on Hartree–Fock's levels, and its rate at kT = 3 eV is 57% above theirs."}, "in_ωB97M-V": {"dipole_moment_D": 1.61, "mean_polarisability_Å³": 19.7}, "atoms_in_ωB97X-D3(BJ)_Å": "Ru 0.000 0.000 0.000; F 1.463 0.196 2.908; P 0.143 0.541 2.153; F -0.849 -0.135 3.148; F -0.022 2.015 2.603; F -2.450 1.423 -1.411; P -2.050 0.672 -0.097; F -2.496 1.779 0.922; F -3.342 -0.217 0.009; F -1.329 -0.799 -2.951; P -0.074 -0.893 -2.035; F 0.994 -0.582 -3.124; F 0.079 -2.444 -1.981; F 1.626 1.997 -1.841; P 1.710 1.226 -0.481; F 3.202 0.753 -0.630; F 1.993 2.461 0.444", "run_times": ["ωB97X-D3(BJ) relaxations of a neutral species, with its vibrations, and its single points in four functionals and with spin–orbit coupling, and its ions at that structure, its Hartree–Fock orbitals and its dipole in small fields, in PySCF (17 atoms): 5,528 s on 16 vCPUs (AMD EPYC).", "ωB97X-D3(BJ) single points of a neutral and its cation, with the neutral's Hartree–Fock orbitals and G0W0 levels, in PySCF (17 atoms): 1,325 s on 32 vCPUs (AMD EPYC)."]}